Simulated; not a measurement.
{"formula": "Cs2Ce2SnSe6", "space_group": "C2/m", "property": "spin–orbit splittings at the band edges", "method": {"name": "r²SCAN with spin–orbit coupling", "program": "dft", "known_error": "In our tests on 11 semiconductors with no atom heavier than tellurium, r²SCAN's split-off energies were typically 5% under the measured ones (in Carrier and Wei, arXiv:cond-mat/0403409), while its gaps are usually too narrow, and its spin splittings have had only one test against measurement (Sakano et al., arXiv:1205.3005)."}, "notes": ["The bands, and so the gap, were made self-consistent with spin–orbit coupling, with no atom moved.", "The crystal has an inversion, which with time reversal keeps every level twofold, so no band's spins are split.", "Coordinates of k are in the reciprocal axes of the conventional cell.", "The remaining notes are on the crystal's structure and ground state.", "r²SCAN leaves the 4f electron of trivalent Ce at the Fermi level, which can make an insulator a metal. A partly filled 4f shell has several states in r²SCAN, and a calculation can end in one that is up to 0.1 eV per atom above the lowest."], "caution": "The crystal's structure or ground state is in some doubt; see the notes after the results.", "structure": {"cell": {"a": 7.39, "b": 12.797, "c": 8.677, "beta": 105.56}, "sites": [["Cs", "4g", 0, 0.161, 0], ["Ce", "4h", 0, 0.3337, 0.5], ["Sn", "2c", 0, 0, 0.5], ["Se", "4i", 0.2876, 0, 0.3161], ["Se", "8j", 0.2304, 0.1728, 0.6831]], "relaxed_in": "r²SCAN+rVV10", "starting_structure": "a calculated one from the Alexandria database"}, "values": {"r²SCAN_gap_without_the_coupling_eV": 0.49, "r²SCAN_gap_with_the_coupling_eV": 0.43, "valence_top_at": "near k = (0.06, 0, 0.08)", "conduction_bottom_at": "near k = (0.06, 0, 0.08)", "valence_spin_splitting_meV": 0, "valence_spin_splitting_coefficient_α_eV_Å": 0, "conduction_spin_splitting_meV": 0, "conduction_spin_splitting_coefficient_α_eV_Å": 0}, "ground_state": {"method": "r²SCAN+rVV10", "program": "dft", "energy_above_hull_meV_per_atom": 75, "magnetic_order": "none"}, "notes_on_the_results": {"notes": ["Without the coupling, neither edge is a threefold level that lies clear of the other bands, so no split-off energy is given.", "The remaining notes are on the crystal's structure and ground state.", "In r²SCAN+rVV10, a gap as narrow as this crystal's is often half the real one, or less.", "Its Ce comes out tetravalent, with no moment, which is doubtful in a compound without N, O, F or Cl: in our tests Ce was trivalent in all 30 such compounds that had a gap and a measured structure, though most of their formulas ask for that. So the real crystal, if it exists, may have moments on Ce, and then a narrower gap or none, whatever the method's usual error."]}, "run_times": {"this_property": ["r²SCAN single point, 2 runs (11 atoms): 19 s (3×3×3 k-mesh) and 39 s (100 k-points) on 4 vCPUs (Intel Xeon).", "r²SCAN single point with band energies (11 atoms, 63 k-points, bands at 104 k-points): 21 s on 16 vCPUs (Intel Xeon).", "r²SCAN single point with band energies (11 atoms, 63 k-points, bands at 22 k-points): 44 s on 4 vCPUs (Intel Xeon).", "r²SCAN+SOC single point with band energies (11 atoms, 45 k-points, with a search for the band edges over many further k-points): 25 s on 16 vCPUs (Intel Xeon).", "Together these used 19 vCPU-minutes."]}}